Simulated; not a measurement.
{"formula": "TlCuSbBr6", "space_group": "C2", "property": "refractive index and optical absorption", "method": {"name": "r²SCAN+rVV10 by independent particles, moved to HSE06's gap, without excitons, local fields, phonons or spin–orbit coupling", "program": "dft", "known_error": "We have no test on magnets, and in our tests on 54 other crystals with direct gaps over 1.2 eV, it missed the refractive index measured below the gap by 3% on average."}, "notes": ["Spin–orbit coupling, which is left out, narrows the band gap by an estimated 0.07 eV, and may move the onsets by as much.", "The onsets share the error of HSE06's gap. In our tests on 44 magnetic insulators of 3d metals, HSE06 missed the measured gap, mostly an edge of absorption, by 0.7 eV on average, and was usually too wide.", "The remaining notes are on the crystal's structure and ground state.", "r²SCAN binds monovalent Cu in halides too weakly against divalent Cu and the metal, by 0.3 to 0.5 eV for each Cu atom in our tests against measurement. So it makes the real CuCl, CuBr and CuI unstable, and halides with less Cu too stable.", "Without a U, the gap in r²SCAN+rVV10 of a compound with moments on an open d shell can be several times too narrow.", "r²SCAN+rVV10 can choose the wrong magnetic order, or give one to a crystal that really has none."], "caution": "Some of these results are doubtful; see the notes after them.", "structure": {"cell": {"a": 7.27, "b": 11.814, "c": 6.897, "beta": 95.52}, "sites": [["Tl", "2a", 0, 0, 0], ["Cu", "2b", 0, 0.6811, 0.5], ["Sb", "2b", 0, 0.3376, 0.5], ["Br", "4c", 0.1235, 0.5379, 0.7312], ["Br", "4c", 0.1812, 0.1953, 0.7542], ["Br", "4c", 0.1755, 0.8272, 0.6955]], "relaxed_in": "r²SCAN+rVV10", "starting_structure": "a calculated one from the Alexandria database"}, "values": {"refractive_index_at_long_wavelengths": 2.34, "electronic_permittivity": 5.49, "refractive_index_at_589_nm": 2.31, "refractive_index_at_589_nm_by_polarisation": {"at 23° from a": 1.98, "at 18° from c": 2.26, "along b": 2.64}, "birefringence_at_long_wavelengths": 0.232, "birefringence_at_589_nm": 0.667, "abbe_number": null, "onset_of_direct_absorption_at_1_per_μm_eV": 1.36, "onset_above_band_gap_eV": 0.05, "onset_of_direct_absorption_at_10_per_μm_eV": 1.73, "direct_absorption_at_589_nm_per_μm": 4.9, "efficiency_of_an_ideal_solar_cell_0.5_μm_thick_by_direct_absorption_percent": 31.9}, "ground_state": {"method": "r²SCAN+rVV10", "program": "dft", "energy_above_hull_meV_per_atom": 59, "magnetic_order": "antiferromagnetic"}, "notes_on_the_results": {"notes": ["Every transition is moved up by 0.84 eV, which makes the least direct gap 1.36 eV, as in HSE06. The band gap in HSE06 is 1.31 eV, and without phonons nothing is absorbed between the two.", "The transition across r²SCAN+rVV10's least direct gap is weak: its Kane energy 2|p|²/m is 0.06 eV, as a mean over polarisations. The first transition at that point whose mean Kane energy is 1 eV or more lies 2.44 eV higher.", "Up to 8 eV, the mean ε₂, smoothed by 0.1 eV, has peaks of 2.4 at 1.7 eV, 6.8 at 4.5 eV, 5.6 at 5.6 eV and 5.3 at 6.4 eV.", "Light of 589 nm lies above the direct gap, so the index there is the real part of a complex one, which we haven't tested and which can change fast with the wavelength. The mean index rises by 0.4274 from 656 to 486 nm, for an Abbe number of 3.1, which doesn't count, since the crystal absorbs at or near those wavelengths.", "Sunlight (AM1.5G) offers 35.6 mA/cm² above the band gap of 1.31 eV, of which a film 500 nm thick on a mirror, with no reflection at its front, absorbs 34.1. With only the radiative loss of a perfect absorber with that gap, a film's efficiency would be 31.9%. That is as uncertain as the absorption near the edge.", "The shift exceeds the gap that it corrects, so the strength of the absorption near the edge is uncertain. Where that absorption is strong, the index is uncertain too, even at long wavelengths. In a magnet one shift for all transitions is crude, and those within an ion's own shell, which colour many such crystals, are missing. If p, d or f levels of Tl and Sb form a band edge, spin–orbit coupling mixes them, which can brighten a weak or forbidden transition, though not one that parity forbids."]}, "run_times": {"this_property": ["HSE06 single point with band energies (18 atoms, 12 k-points, bands at 6 k-points, spin-polarised): 2.8 min on 16 vCPUs (Intel Xeon).", "r²SCAN+rVV10 single point with independent-particle optics (18 atoms, 64 k-points, 32-point k-mesh for the optics, 191 bands, k·p interpolation between the k-points, spin-polarised): 2.3 min on 16 vCPUs (Intel Xeon).", "r²SCAN+rVV10 single point with independent-particle optics (18 atoms, 64 k-points, 1 k-point for the optics, 30 empty bands, spin-polarised): 56 s on 16 vCPUs (Intel Xeon).", "Together these used 97 vCPU-minutes."]}}